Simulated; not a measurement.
{"formula": "Cu2MnTe4", "space_group": "Imma", "property": "plasma frequency and Fermi velocity", "method": {"name": "r²SCAN", "program": "The DFT code and BoltzTraP2 26.3.1", "known_error": "In our tests on 28 metals, its plasma frequencies missed the measured ones by 13% in the median and were mostly too high, most of all in the magnets Fe and FeSn, at 1.7 and 2.6 times the measured."}, "notes": ["BoltzTraP2 interpolated the bands from 1728 irreducible k-points. The sums over the Fermi surface are at 300 K, without spin–orbit coupling. The plasma frequency is Drude's, unscreened. All electrons are taken to have one mean free path λ, which isn't calculated. Correlations that make electrons heavier are left out.", "These are the figures of the magnetic order that is given, and can change much with that order.", "The remaining notes are on the crystal's structure and ground state.", "r²SCAN can give a metal moments that are too large, or that the real one lacks, and can choose the wrong order."], "structure": {"cell": {"a": 7.827, "b": 7.867, "c": 11.243}, "sites": [["Cu", "4a", 0, 0, 0], ["Cu", "4e", 0, 0.25, 0.6197], ["Mn", "4c", 0.25, 0.25, 0.25], ["Te", "8h", 0, 0.0097, 0.245], ["Te", "8i", 0.234, 0.25, 0.0082]], "relaxed_in": "r²SCAN", "starting_structure": "a calculated one from the Alexandria database"}, "values": {"plasma_frequency_eV": 3.78, "rms_fermi_velocity_1e5_m_per_s": 4.7, "resistivity_times_mean_free_path_1e-16_ohm_m2": 17.1, "lowest_plasma_frequency_eV": 3.65, "highest_plasma_frequency_eV": 3.94, "resistivity_times_mean_free_path_along_best_axis_1e-16_ohm_m2": 16.2, "resistivity_times_mean_free_path_along_worst_axis_1e-16_ohm_m2": 18.0, "spin_polarisation_of_current_percent": 30}, "ground_state": {"method": "r²SCAN", "program": "dft", "energy_above_hull_meV_per_atom": 61, "magnetic_order": "ferromagnetic"}, "notes_on_the_results": {"notes": ["The plasma frequency is 3.94 eV along a, 3.74 along c and 3.65 along b, with a root mean square of 3.78.", "The resistivity times λ is 16.2 × 10⁻¹⁶ Ω m² along a, 17.2 along c and 18.0 along b, with a harmonic mean of 17.1.", "The mean plasma frequency is 3.05 eV for the majority spin and 2.23 eV for the minority spin, which add in squares. In these sums the two spins have 0.35 and 0.26 states per eV and atom, with root-mean-square velocities of 5.03 and 4.22 × 10⁵ m/s. With one relaxation time, the current's spin polarisation is 30%, in favour of the majority spin."]}, "run_times": {"this_property": ["r²SCAN single point with band energies, 14 runs (14 atoms, 245 k-points, spin-polarised): from 68 s (bands at 102 k-points) to 5.7 min (bands at 345 k-points) on 16 vCPUs, summing to 37 min.", "BoltzTraP2, band interpolation and Boltzmann transport, 5 runs (14 atoms, 17 bands): from 6 s (46 irreducible k-points) to 19 s (1,728 irreducible k-points) on 4 vCPUs (AMD EPYC), summing to 48 s.", "Together these used 10 vCPU-hours."]}}